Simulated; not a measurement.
{"formula": "Sr2InNbO6", "space_group": "C2/m", "property": "refractive index and optical absorption", "method": {"name": "r²SCAN by independent particles, moved to HSE06's gap, without excitons, local fields, phonons or spin–orbit coupling", "program": "dft", "known_error": "In our tests on 54 crystals with direct gaps over 1.2 eV, it missed the refractive index measured below the gap by 3% on average, while Abbe numbers were about a quarter too high, and absorption near the edge was often only half the measured."}, "notes": ["The onsets share the error of HSE06's gap. In our tests on 35 oxides of early transition metals to which it gave over 4 eV, HSE06's gap was always wider than the measured one, mostly an edge of absorption, by 1.0 eV on average.", "Coordinates of k are in the reciprocal axes of the conventional cell.", "The remaining notes are on the crystal's structure and ground state.", "In a wide-gap oxide of Ti, V, Nb, Ta, Mo or W, the gap in r²SCAN is typically 0 to 15% below the measured edge of absorption, by our tests."], "structure": {"cell": {"a": 9.924, "b": 5.746, "c": 5.786, "beta": 125.39}, "sites": [["Sr", "4i", 0.2496, 0, 0.7409], ["In", "2a", 0, 0, 0], ["Nb", "2d", 0, 0.5, 0.5], ["O", "4i", 0.261, 0, 0.1843], ["O", "8j", 0.0418, 0.2584, 0.303]], "relaxed_in": "r²SCAN", "starting_structure": "a calculated one from the Alexandria database"}, "values": {"refractive_index_at_long_wavelengths": 2.02, "electronic_permittivity": 4.09, "refractive_index_at_589_nm": 2.07, "refractive_index_at_589_nm_by_polarisation": {"along b": 2.06, "at 20° from a": 2.07, "at 15° from c": 2.08}, "birefringence_at_long_wavelengths": 0.02, "birefringence_at_589_nm": 0.021, "abbe_number": 32, "onset_of_direct_absorption_at_1_per_μm_eV": 5.43, "onset_above_band_gap_eV": 0.27, "onset_of_direct_absorption_at_10_per_μm_eV": 5.5, "direct_absorption_at_589_nm_per_μm": 0, "efficiency_of_an_ideal_solar_cell_0.5_μm_thick_by_direct_absorption_percent": 0.0}, "ground_state": {"method": "r²SCAN", "program": "dft", "energy_above_hull_meV_per_atom": 0, "magnetic_order": "none"}, "notes_on_the_results": {"notes": ["Every transition is moved up by 1.04 eV, which makes the least direct gap 5.17 eV, as in HSE06. That is also its band gap.", "The transition across r²SCAN's least direct gap, at the zone-boundary point k = (1, 0, 0), is forbidden or nearly so: its Kane energy 2|p|²/m is under 0.01 eV. The first transition at that point whose mean Kane energy is 1 eV or more lies 0.83 eV higher.", "The polarisations' onsets lie close together: their spread, from where one reaches 1 per μm to where all do, is 0.02 eV.", "Up to 12 eV, the mean ε₂, smoothed by 0.1 eV, has peaks of 5.9 at 6.5 eV, 4.7 at 7.5 eV, 4.6 at 9.4 eV and 4.4 at 11.1 eV."]}, "run_times": {"this_property": ["HSE06 single point with band energies (10 atoms, 48 k-points, bands at 5 k-points): 15 s on 16 vCPUs (AMD EPYC).", "r²SCAN single point with independent-particle optics, 2 runs (10 atoms, 5×5×5 k-mesh): 13 s (1 k-point for the optics, 33 empty bands) and 4.2 min (45 empty bands, k·p interpolation between the k-points) on 4 vCPUs (AMD EPYC).", "Together these used 22 vCPU-minutes."]}}